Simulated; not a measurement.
{"formula": "MnMoTeO6", "space_group": "P2_12_12", "property": "relaxed structure and formation energy", "method": {"name": "r²SCAN+U+rVV10 (U = 1.7 eV on Mn and 2.7 eV on Mo)", "program": "dft", "known_error": "On oxides and halides with a U in our tests, it missed measured formation enthalpies by 0.03 eV per atom and volumes by 2% on average. Its competing phases and elements may have used any of our builds. Put on one zero, their energies agreed within 0.13 meV per atom in nine of ten, but about one magnetic run in fifty ended in another state."}, "notes": ["A learned potential took the relaxation's first steps, and DFT finished it. No distortion of lower symmetry was looked for, except any that an order of spins or orbitals brings, so the crystal may be unstable against one.", "The values with spin–orbit coupling rest on a further run, with no atom moved and the spins started along c. All the others leave it out.", "The hull is built from a list of measured and predicted phases of these elements, in the same method. Most of those were relaxed by a learned potential and then loosely by DFT, which in a few left the potential's cell as it was.", "The energies of the metals with a U, and of O₂, F₂ and Cl₂, each have a shift that is fitted to measured formation enthalpies.", "A label such as O1 counts that element's sites, in the structure's order.", "The formation energy is relative to Mn's fitted energy, Mo's fitted energy, trigonal Te and O₂'s fitted energy.", "In our tests on oxides, the gap in r²SCAN with a U missed measured ones by 0.5 eV on average, and was about as often too wide as too narrow.", "r²SCAN+U+rVV10 can choose the wrong magnetic order, or give one to a crystal that really has none."], "values": {"formation_energy_eV_per_atom": -1.742, "energy_above_hull_meV_per_atom": 22, "band_gap_eV": 2.38, "gap_is_direct": false, "least_direct_gap_eV": 2.47, "density_g_per_cm3": 5.19, "volume_Å3_per_atom": 13.32, "magnetic_order": "antiferromagnetic", "kind_of_order_is_decided_in_this_method": true, "net_moment_μB_per_formula_unit": 0.0, "formation_energy_with_spin_orbit_eV_per_atom": -1.735, "band_gap_with_spin_orbit_eV": 2.36, "dimensions_of_bonding": 2, "is_polar": false, "nearest_neighbours_Å": {"Mo–O": 1.71, "Te–O": 1.9, "Mn–O": 2.12}, "neighbours": {"Mn": "6 O (2 at 2.12, 2 at 2.19 and 2 at 2.32 Å) [MnO₆ octahedron, angles 71 to 110°; 2 more O at 2.93 Å]", "Mo": "4 O (2 at 1.71 and 2 at 1.86 Å) [MoO₄ tetrahedron, angles 106 to 120°]", "Te": "4 O (2 at 1.90 and 2 at 2.13 Å, the nearest two 98° apart)", "O1": "1 Mo at 1.71 Å", "O2": "1 Te at 1.90 Å and 2 Mn at 2.12 and 2.19 Å", "O3": "1 Mo at 1.86 Å, 1 Te at 2.13 Å and 1 Mn at 2.32 Å"}, "shortest_distances_of_other_pairs_Å": {"Mn–Mo": 3.64, "Mn–Mn": 3.69}, "lowest_mixture_of_other_formulas": [{"formula": "MnMoO4", "space_group": "P2/c", "share_of_atoms": 0.667, "formation_energy_eV_per_atom": -2.068, "structure_is_from": "the Materials Project"}, {"formula": "TeO2", "space_group": "P4_32_12", "share_of_atoms": 0.333, "formation_energy_eV_per_atom": -1.156, "structure_is_from": "the Materials Project"}], "energy_above_that_mixture_meV_per_atom": 22}, "structure": {"cell": {"a": 5.111, "b": 5.279, "c": 8.885}, "sites": [["Mn", "2a", 0, 0, 0.0222], ["Mo", "2b", 0, 0.5, 0.6864], ["Te", "2b", 0, 0.5, 0.2537], ["O", "4c", 0.1614, 0.2943, 0.5699], ["O", "4c", 0.2136, 0.6767, 0.1144], ["O", "4c", 0.2503, 0.1869, 0.2091]], "relaxed_in": "r²SCAN+U+rVV10 (U = 1.7 eV on Mn and 2.7 eV on Mo)", "before_relaxation": {"source": "a calculated one from the Materials Project", "space_group": "P2_12_12", "cell": {"a": 5.181, "b": 5.405, "c": 9.355}, "sites": [["Mn", "2a", 0, 0, 0.0266], ["Mo", "2b", 0, 0.5, 0.6939], ["Te", "2b", 0, 0.5, 0.2431], ["O", "4c", 0.1602, 0.294, 0.5822], ["O", "4c", 0.2134, 0.6722, 0.1087], ["O", "4c", 0.2453, 0.1843, 0.2063]]}}, "notes_on_the_results": {"notes": ["Through its 6 O, Mn shares edges with 2 Te, and corners with 4 Mn (Mn–O–Mn 118°), 2 Mo and 2 Te. Through its 4 O, Mo shares corners with 2 Mn and 2 Te. Through its 4 O, Te shares edges with 2 Mn, and corners with 2 Mn and 2 Mo.", "The strongest bonds, judged by their lengths, form layers, and the shortest contact between those is O–O at 2.88 Å.", "The MnMoO₄ in the mixture lies 48 meV per atom below a measured form, which is in space group C2/m (COD 1527061).", "Another structure of this formula, one from the Materials Project in space group P-42_1m, lies 3 meV per atom above the crystal, which counts as a tie, and has nearly the same volume.", "Occupations of the d shells' natural orbitals, out of 1 for each spin, with U = 1.7 eV on Mn and 2.7 eV on Mo: Mn, majority 1.00 × 3, 0.98 × 2 and minority 0.08, 0.07, 0.04, 0.03, 0.02; Mo, majority 0.42, 0.41, 0.40, 0.39, 0.37 and minority 0.42, 0.41, 0.40, 0.38, 0.37.", "The band gap is indirect, from a point near k = (0.25, 0.08, 0.5) to the zone-boundary point k = (0.5, 0, 0.5). The least direct gap lies at a point near k = (0.46, 0.03, 0.44). Here k is in the reciprocal axes of the conventional cell."]}, "run_times": {"relaxation_and_ground_state": ["r²SCAN+U+rVV10 single point, 7 runs (18 atoms, spin-polarised): from 25 s to 38 s (both of those: 54 k-points, light settings) on 4 vCPUs (AMD EPYC), summing to 3.5 min.", "r²SCAN+U+rVV10 single point, 8 runs (36 atoms, spin-polarised, light settings): from 15 s (3×3×3 k-mesh) to 19 s (24 k-points) on 16 vCPUs, summing to 2.2 min.", "r²SCAN+U+rVV10 relaxation, 3 runs (18 atoms, spin-polarised): from 21 s (150 k-points, 2 steps) to 42 s (150 k-points, 5 steps) on 16 vCPUs (AMD EPYC), summing to 89 s.", "r²SCAN+U+rVV10 single point with band energies, 5 runs (18 atoms, spin-polarised): from 15 s (36 k-points, bands at 19 k-points) to 41 s (150 k-points, bands at 103 k-points) on 16 vCPUs (AMD EPYC), summing to 2.2 min.", "r²SCAN+U+rVV10+SOC single point with band energies (18 atoms, 36 k-points, bands at 19 k-points): 54 s on 16 vCPUs (AMD EPYC).", "Together these used 2.1 vCPU-hours."]}}